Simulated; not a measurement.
{"step": "SiCH3* → CH3* + Si*", "face": "CoSi₂(111)", "about": "Part of a network of reactions for the thermal atomic layer deposition of CoSi2 on itself. The slab was cut from the crystal at rev-vdW-DF2's lattice (a = 5.349 Å), and is 10.7 Å thick, with its lowest 50% of atoms held and Si outermost. In rev-vdW-DF2 it had the lowest surface energy of 18 endings of 9 low-index faces that aren't polar, each in its smallest cell, at chemical potentials midway between those of the film's equilibria with its two neighbouring solids. In rev-vdW-DF2's tests of this slab with Cl, CO and an adatom, a finer k-mesh than the energies' moved an energy of adsorption by up to 0.02 eV (1.6%), a wider cell (where the site was the same) by 0.01 eV (1.2%), and more held layers by 0.09 eV (7.5%), where the percentages are of those energies' mean size.", "method": "Plane-wave PAW DFT in our DFT code. rev-vdW-DF2 made the structures and vibrations, from starts that learned potentials proposed, and r²SCAN+rVV10, optB88-vdW and RPBE are single points on those structures. optB88-vdW is close kin to rev-vdW-DF2, so their agreement shows little, and RPBE has no dispersion, so it binds large fragments too weakly. A star marks what is adsorbed. Each fragment is alone in its cell on a clean face, where a film that grows is crowded and rough. Energies are electronic, with no zero-point energy unless they say so. The slab is Co36Si72, with its lowest 54 atoms held, in a cell of 1.12 nm² by 27.5 Å, with a dipole correction. Its k-mesh is 2×2 shifted for structures and 3×3 shifted for energies, which are extrapolated from a Gaussian smearing of 0.2 eV. Each energy had a search for lower electronic states. rev-vdW-DF2's also tested for a magnet, and the other methods have spin only where it found one. Wavenumbers are with the slab held still, so by the reduced mass the stretch of a bond to one of its atoms is too low, by up to about half where that atom is much the lighter. Reactants and products are each at their lowest found, and apart, from runs that aren't among those timed here. Atoms count as bonded within 1.22 times the sum of their covalent radii plus 0.1 Å, and hollows of different stacking aren't told apart.", "search": "The learned potential PET-MAD began 18 scans and 40 guesses with the bonds half made, and refined the lowest, which it also tried at 24 other places. Another learned potential climbed from 32 copies of the lowest tops. DFT tried 3 of the lowest paths, and a lower one may exist. Moves between sites and conformers are taken to be faster than the step. One calculator jumped between all these structures, which is the likely cause of any warning on its trajectory's energy.", "known_errors": ["Against 15 barriers of small molecules on Ru, Rh, Ir and NiAl, derived from measurements (three are those of functionals that match molecular beams, one of them RPBE), the mean absolute error was 0.41 eV (46% of the mean size) in rev-vdW-DF2, 0.50 (55%) in r²SCAN+rVV10, 0.35 (39%) in optB88-vdW and 0.16 (18%) in RPBE. On average rev-vdW-DF2 put the 7 from the gas 0.56 eV (77%) too low, the 5 splittings on the surface 0.29 eV (31%) too low and the 3 recombinations 0.28 eV (22%) too high. In rev-vdW-DF2, 29 differences between them of over 0.2 eV (0.87 on average) were 58% off, and 86% had the right sign. So rev-vdW-DF2 missed our pass mark (0.2 eV and 25%, with differences under 50% off and 85% right in sign). RPBE met it. Trends between faces are barely tested. No measured case had a halogen, a precursor or a large ligand, or was on Mo or a silicide.", "A random 162 steps were searched again on PET-MAD alone, about three times as hard and from another seed. In rev-vdW-DF2 its top was over 0.1 eV lower (about 14% of a typical barrier) in 24, and that much higher in 11. Only 10 of the lower ones were converged saddles that lead to the products, and those were at most 0.5 eV lower.", "As a test of the program alone, VASP made r²SCAN+rVV10 single points on the same structures for 1099 steps of smaller fragments without spin. Its barriers differed from our DFT code's by a mean 0.004 eV (0.6% of their mean size), and by at most 0.03."], "outcome": "The top is a saddle that was converged on DFT's forces, with a negative curvature along its mode. DFT relaxations from its two sides gave the structures before and after it. Those could stop at 0.05 eV/Å, so either may be a shelf and no true minimum.", "top_above_the_reactants_eV": {"rev-vdW-DF2": 1.54, "r²SCAN+rVV10": 1.85, "optB88-vdW": 1.44, "RPBE": 1.77, "range": "0.41 eV, 25% of their mean size (0.41 eV without RPBE)"}, "reaction_energy_eV": {"rev-vdW-DF2": 0.38, "r²SCAN+rVV10": 0.53, "optB88-vdW": 0.33, "RPBE": 0.55, "range": "0.22 eV, 49% of their mean size (0.20 eV without RPBE)", "signs": "agree"}, "rates": {"about": "By transition-state theory, at kT/h over the highest in free energy of the top and the two sides, with no tunnelling, diffusion or count of equivalent paths. Where two fragments meet, a constant is per site, and is to be multiplied by both coverages. The adsorbate's atoms vibrate harmonically on a rigid slab, with imaginary modes and those under 50 cm⁻¹ raised to that, which understates the entropy of what is loosely bound.", "°C": [200, 300, 400], "forward": {"rev-vdW-DF2_zero_point_change_to_the_top_eV": -0.06, "rev-vdW-DF2_prefactor_over_the_top_at_300_°C_per_s": "2.4e+12", "log10_rate_constant_per_s": {"rev-vdW-DF2": [-3.4, -0.6, 1.4], "r²SCAN+rVV10": [-6.8, -3.4, -1.0], "optB88-vdW": [-2.4, 0.2, 2.1], "RPBE": [-5.9, -2.7, -0.4], "range": [4.4, 3.6, 3.1], "range_without_RPBE": [4.4, 3.6, 3.1]}}, "backward": {"rev-vdW-DF2_zero_point_change_to_the_top_eV": -0.04, "rev-vdW-DF2_prefactor_over_the_top_at_300_°C_per_s": "3.3e+12", "log10_rate_constant_per_s": {"rev-vdW-DF2": [0.7, 2.8, 4.2], "r²SCAN+rVV10": [-1.2, 1.2, 2.9], "optB88-vdW": [1.1, 3.1, 4.6], "RPBE": [-0.1, 2.1, 3.7], "range": [2.3, 1.9, 1.7], "range_without_RPBE": [2.3, 1.9, 1.7]}}}, "in_rev-vdW-DF2": {"apart": {"SiCH3*": "Si to 3 Co and 4 Si", "CH3*": "C to 1 Si", "Si*": "Si to 3 Co and 4 Si"}, "along_the_path": {"before": {"eV_against_the_top_on_the_structures_mesh": -0.91, "parting_C1–Si5_Å": 1.89, "bonded": "Si to 1 Co and 2 Si"}, "top": {"eV_against_the_top_on_the_structures_mesh": 0.0, "parting_C1–Si5_Å": 2.21, "bonded": "C to 1 Si; Si to 1 Co and 3 Si"}, "after": {"eV_against_the_top_on_the_structures_mesh": -1.12, "parting_C1–Si5_Å": 4.41, "bonded": "C to 1 Si; Si to 3 Co and 4 Si"}}, "at_the_top": {"bonds_to_the_slab_Å": {"C1–Si(s)": [2.21], "Si5–Co(s)": [2.29], "Si5–Si(s)": [2.51, 2.51, 2.7]}, "own_bonds_Å": {"C1–H2": 1.1, "C1–H3": 1.1, "C1–H4": 1.11, "C1–Si5": 2.21}, "bader_charge_e": -0.07, "bader_charges_e": {"C1": -0.68, "H2": 0.05, "H3": 0.05, "H4": 0.06, "Si5": 0.44}, "work_function_eV": {"clean": 5.15, "with_it": 4.73}, "d_band_centre_of_the_bonded_atoms_when_clean_eV": -1.26, "largest_move_of_a_slab_atom_Å": 0.15, "wavenumbers_cm-1": "266i 94 155 200 223 255 341 579 652 1187 1352 1360 2838 2947 3020", "structure_Å": "C1 0.00 0.00 2.27; H2 0.29 0.88 2.86; H3 -0.62 -0.70 2.85; H4 0.95 -0.55 2.11; Si5 -1.78 1.03 1.45; Si(s) 0.23 -0.13 0.07; Co(s) -1.58 0.92 -0.82; Si(s) -3.48 -0.17 0.06; Si(s) -1.59 3.11 0.06"}}, "run_times": ["a search for a fragment's poses with the learned potential PET-MAD (113 atoms): 237 s on 16 vCPUs (AMD EPYC).", "a search for a step's saddles with the learned potential PET-MAD (113 atoms): 1,737 s on 16 vCPUs (AMD EPYC).", "rev-vdW-DF2 search for a saddle and its ends in our DFT code, with the learned potential PET-MAD choosing the steps, 2 runs (113 atoms): 527 to 845 s each on 16 vCPUs (AMD EPYC).", "rev-vdW-DF2 relaxation of a slab in our DFT code (108 atoms): 32 s on 16 vCPUs (AMD EPYC).", "rev-vdW-DF2 single point on a slab in our DFT code, with a search for lower electronic states, 3 runs (108 to 113 atoms): 19 to 370 s each on 16 vCPUs (AMD EPYC).", "r²SCAN+rVV10 single point on a slab in our DFT code, with a search for lower electronic states, 2 runs (108 to 113 atoms): 115 to 214 s each on 16 vCPUs (AMD EPYC).", "optB88-vdW single point on a slab in our DFT code, with a search for lower electronic states, 2 runs (108 to 113 atoms): 45 to 59 s each on 16 vCPUs (AMD EPYC).", "RPBE single point on a slab in our DFT code, with a search for lower electronic states, 2 runs (108 to 113 atoms): 34 to 61 s each on 16 vCPUs (AMD EPYC).", "searches for saddles and their ends with a learned potential, and not DFT (113 atoms): 13 s on one shared H100.", "rev-vdW-DF2 force constants of an adsorbate by finite differences in our DFT code (113 atoms): 675 s on 16 vCPUs (AMD EPYC)."]}